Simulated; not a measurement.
{"formula": "RuSi", "space_group": "P2_1/c", "property": "Bader charges", "method": {"name": "r²SCAN, with Bader's analysis of the density", "program": "our DFT code", "known_error": "In our tests on over 100 crystals, our DFT code's and VASP's mean charges of an element differed by 0.01 e in the median, and by about 0.3 e at most, in perchlorates, where our DFT code's match a calculation with all the electrons."}, "notes": ["A Bader charge is not an oxidation state: in a salt it's usually smaller, and in an alloy it also counts how the atoms share the space.", "Our own script averages the atoms' charges, and gives any maximum of the density on a bond between two like atoms of a non-metal or metalloid to those atoms.", "Electrons between the atoms, as in an electride, count as an atom's unless the density has a maximum there."], "structure": {"cell": {"a": 4.588, "b": 4.633, "c": 5.408, "beta": 116.04}, "sites": [["Ru", "4e", 0.1914, 0.1475, 0.3887], ["Si", "4e", 0.3008, 0.6517, 0.5637]], "relaxed_in": "r²SCAN", "starting_structure": "a calculated one from the Alexandria database"}, "values": {"mean_charges_e": {"Ru": -0.7, "Si": 0.7}, "mean_basin_volumes_Å3": {"Ru": 15.5, "Si": 10.3}}, "ground_state": {"method": "r²SCAN", "program": "our DFT code", "energy_above_hull_meV_per_atom": 77, "magnetic_order": "none"}, "notes_on_the_results": {"notes": ["The remaining notes are on the crystal's structure and ground state.", "The crystal lies 77 meV per atom above another structure of this formula, one from the Materials Project in space group P2_13."]}, "run_times": {"this_property": ["Our DFT code, r²SCAN single point with Bader charges (8 atoms, 864 k-points): 15 s on 16 vCPUs (AMD EPYC)."]}}